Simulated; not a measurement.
{"material": "amorphous Sb₅₉Si₈Te₂₈Se₅", "family": "infrared chalcogenide glasses", "design": {"base": "Sb", "second": "Te", "second_percent": 28, "third": "Se", "third_percent": 5, "fourth": "Si", "fourth_percent": 8}, "nominal_atomic_percent": {"Sb": 59.0, "Se": 5.0, "Si": 8.0, "Te": 28.0}, "method": "One cell of this glass, which learned potentials quenched from the melt and DFT then relaxed. One cell's values scatter about the glass's. The melts were cooled under a load, which was chosen to bring six trial glasses near their measured densities. So fast a quench leaves more disorder than a real glass has, and the composition may really crystallise or unmix. VASP then calculated the cells in r²SCAN+rVV10 at one k-point, without spin. A cell counts as relaxed if no force is over 0.15 eV/Å. A learned potential proposes how the ions follow a strain or a field, and directions in which it slides are pinned. That can leave one cell's modulus a fifth too high. The moduli are Voigt's averages, an upper bound. Neighbours are counted within 0.4 Å of the sum of their covalent radii but not across four-membered rings, and their means are over the atoms. The mean bond length averages each kind of bond's median. The formation energy is from the elements' crystals and molecules, whose runs had their own cutoff and k-meshes, with no correction. The electrons' responses are plain r²SCAN's. The spectrum is of independent electrons on a finer mesh, with the empty bands raised by HSE06's shift. Tauc's line is fitted where α is 100,000 to 400,000 per cm. The index is at 1550 nm, from that spectrum alone. The index leaves out the defects' absorption, below the Tauc gap or under 0.25 eV in r²SCAN. A nearly gapless cell's index can be a fifth from the others'.", "check_against_measurements": {"summary": "Against measurements on chalcogenide films and glasses, this method's mean error, and its root-mean-square error in a change, were: density 3% low and 4% (32 cases, and 1 with no value); Young's modulus 14% low and 20% (32 cases); index 7% high and 11% (18 cases); dielectric constant κ 4% high and 24% (8 cases, and 2 with no value); Tauc gap 22% low and 29% (27 cases). Over amorphous materials of all sorts, they were 1% high and 2% for 50 bond lengths, and 1% high and 13% for 53 coordination numbers. Between like materials the Tauc gap did no better than predicting no change. There were too few cases to judge dielectric constant κ. No formation energy or thermal conductivity was compared.", "properties": {"density": {"bar": "met", "least_change_taken_as_resolved": "10%"}, "Young's modulus": {"bar": "missed, with an error in a change of 20%, against a bar of 13% and 44% for predicting no change", "least_change_taken_as_resolved": "22%"}, "refractive index": {"bar": "missed, with an error in a change of 11%, against a bar of 3.5% and 22% for predicting no change", "least_change_taken_as_resolved": "13%"}, "mean bond length": {"bar": "missed, with an error in a change of 2.7% among films, against a bar of 2% and 22% for predicting no change", "least_change_taken_as_resolved": "4%"}, "mean coordination number": {"bar": "missed, with an error in a change of 13% (15% among films), against a bar of 10% and 69% for predicting no change", "least_change_taken_as_resolved": "17%"}}, "failed": {"Tauc gap, between like materials": "an error in a change of 29%, against a bar of 9% and 24% for predicting no change"}}, "atoms_in_the_cell": {"Sb": 58, "Se": 5, "Si": 8, "Te": 28}, "density_g_per_cm3": 5.647, "youngs_modulus_gpa": 26.831, "mean_coordination": 2.808, "mean_bond_length_angstrom": 2.805, "formation_energy_ev_per_atom": 0.043, "bulk_modulus_gpa": 20.857, "shear_modulus_gpa": 10.435, "failures": [], "structure_from_the_learned_potential": {"cubic_cell_side_angstrom": 14.761, "positions_angstrom": {"Sb": [[6.761, 8.22, 8.083], [2.81, 9.594, 10.09], [2.652, 0.876, 9.427], [9.407, 7.221, 11.672], [13.712, 12.942, 2.767], [12.26, 9.97, 4.968], [13.66, 5.427, 14.685], [5.211, 5.578, 11.629], [10.465, 11.965, 1.158], [9.343, 9.997, 10.797], [7.057, 10.103, 0.266], [5.58, 11.777, 13.104], [2.287, 5.992, 7.895], [11.915, 12.517, 7.868], [7.706, 9.085, 4.142], [7.812, 1.941, 13.324], [4.329, 2.407, 3.187], [8.918, 1.342, 1.566], [6.457, 0.944, 7.595], [1.353, 11.855, 0.659], [10.835, 7.557, 5.4], [12.647, 10.309, 2.148], [14.264, 9.091, 7.246], [0.075, 10.977, 11.308], [7.905, 11.965, 2.368], [12.623, 3.341, 5.703], [0.444, 4.266, 3.365], [10.807, 5.176, 2.893], [1.142, 3.706, 0.626], [11.346, 14.7, 0.822], [13.219, 2.21, 3.096], [4.475, 3.25, 9.641], [4.777, 14.332, 11.06], [9.666, 10.369, 13.669], [4.42, 7.238, 9.371], [10.169, 11.8, 5.62], [5.874, 8.148, 2.105], [3.264, 5.666, 0.588], [6.414, 10.148, 10.823], [6.899, 14.151, 0.803], [13.171, 6.478, 6.747], [10.08, 8.445, 8.057], [6.055, 3.772, 7.242], [3.732, 9.678, 3.275], [6.726, 1.644, 10.457], [2.579, 6.326, 12.611], [3.44, 0.098, 6.732], [7.031, 6.713, 5.662], [9.401, 7.303, 1.526], [11.748, 3.422, 0.856], [12.288, 9.974, 9.141], [11.056, 7.851, 14.01], [2.285, 8.032, 5.858], [2.89, 10.461, 7.332], [6.889, 7.602, 12.978], [0.911, 0.293, 5.191], [11.791, 6.453, 9.32], [7.401, 5.612, 0.28]], "Se": [[5.971, 10.928, 5.101], [14.639, 1.203, 12.292], [2.134, 3.682, 12.16], [10.756, 2.529, 9.881], [13.213, 4.823, 12.132]], "Si": [[10.265, 4.436, 8.683], [1.659, 9.429, 14.596], [7.85, 1.268, 4.003], [11.721, 13.824, 11.484], [0.028, 3.359, 11.483], [13.583, 0.13, 10.568], [12.774, 1.758, 9.104], [5.47, 10.33, 7.252]], "Te": [[1.723, 7.918, 1.877], [11.281, 13.879, 4.036], [7.156, 3.662, 3.778], [12.508, 11.89, 12.874], [13.366, 6.482, 3.025], [5.221, 3.021, 14.299], [7.993, 13.305, 12.988], [0.34, 13.349, 9.285], [9.959, 13.388, 9.731], [0.692, 7.632, 9.612], [9.273, 4.34, 13.334], [8.849, 0.458, 6.188], [10.853, 0.957, 12.941], [3.917, 12.053, 1.737], [4.387, 6.367, 4.653], [1.806, 12.746, 12.79], [3.833, 9.053, 13.463], [1.983, 0.704, 2.628], [14.473, 8.719, 13.253], [3.4, 2.833, 5.879], [9.955, 4.131, 6.218], [14.615, 3.459, 8.954], [5.667, 14.746, 3.758], [7.922, 4.869, 9.43], [6.364, 12.175, 8.751], [3.86, 0.642, 13.535], [0.427, 12.264, 5.039], [12.578, 0.748, 6.848]]}}, "structure_relaxed_by_dft": {"cubic_cell_side_angstrom": 14.903, "positions_angstrom": {"Sb": [[6.867, 8.285, 7.864], [3.048, 9.941, 10.39], [2.732, 0.987, 9.422], [9.583, 7.362, 11.932], [13.706, 13.031, 2.92], [12.806, 9.933, 5.118], [13.864, 5.351, 14.874], [5.258, 5.786, 11.609], [10.485, 11.955, 1.514], [9.5, 10.054, 10.847], [7.082, 10.244, 0.184], [5.703, 12.039, 13.098], [2.45, 6.373, 7.857], [12.242, 12.489, 8.237], [7.967, 8.871, 3.703], [7.702, 2.027, 13.731], [4.523, 2.678, 3.266], [9.317, 1.004, 1.596], [6.568, 1.051, 7.61], [1.243, 11.806, 0.9], [11.293, 7.536, 5.393], [12.782, 10.333, 2.215], [14.405, 9.188, 7.696], [0.256, 11.086, 11.446], [7.745, 12.063, 2.357], [12.835, 3.378, 5.567], [0.663, 3.243, 3.1], [10.55, 4.89, 2.756], [1.156, 3.508, 0.25], [11.732, 14.39, 0.357], [13.01, 1.931, 2.998], [4.662, 3.273, 9.69], [4.801, 14.506, 11.041], [9.774, 10.653, 13.936], [4.566, 7.549, 9.4], [10.585, 11.468, 6.041], [5.732, 8.254, 1.988], [3.099, 5.631, 0.621], [6.28, 10.401, 10.771], [7.105, 14.306, 0.652], [13.421, 6.565, 7.081], [10.36, 8.732, 8.34], [6.214, 3.908, 7.318], [3.866, 9.833, 3.529], [6.884, 1.621, 10.516], [2.628, 6.532, 12.763], [3.518, 0.149, 6.743], [7.105, 6.641, 5.48], [9.265, 7.161, 1.538], [11.851, 3.358, 0.729], [12.381, 10.171, 10.007], [11.065, 8.083, 14.385], [1.921, 8.657, 6.163], [2.953, 10.882, 7.652], [6.92, 7.822, 12.966], [0.875, 0.27, 5.413], [11.849, 6.571, 9.49], [7.154, 5.801, 0.119]], "Se": [[5.924, 10.934, 4.982], [14.713, 1.331, 12.38], [2.18, 3.876, 12.047], [10.949, 2.697, 9.95], [13.385, 4.988, 12.312]], "Si": [[10.427, 4.542, 8.664], [1.572, 9.379, 0.01], [7.953, 1.197, 3.891], [11.753, 14.157, 11.53], [0.026, 3.489, 11.572], [13.702, 0.234, 10.633], [12.934, 1.865, 9.13], [5.463, 10.412, 7.171]], "Te": [[1.535, 7.737, 1.939], [11.156, 13.604, 4.188], [7.284, 3.625, 3.643], [12.51, 12.376, 13.175], [12.888, 6.333, 3.286], [5.087, 3.1, 14.261], [8.177, 13.413, 13.02], [0.464, 13.575, 9.515], [10.068, 13.561, 9.739], [0.874, 7.552, 9.895], [9.09, 4.405, 13.447], [8.922, 0.399, 6.121], [10.86, 1.114, 12.998], [3.848, 12.195, 1.895], [4.521, 6.484, 4.416], [1.578, 12.942, 13.262], [3.808, 9.159, 13.819], [2.006, 0.728, 2.792], [14.594, 8.88, 13.343], [3.504, 2.93, 5.956], [10.153, 4.139, 6.188], [14.777, 3.574, 9.037], [5.65, 0.111, 3.617], [8.076, 4.96, 9.428], [6.666, 12.205, 8.554], [3.899, 0.616, 13.558], [0.397, 12.384, 5.201], [12.697, 0.808, 6.894]]}}, "run_times": ["melt and quench on a learned NEP in LAMMPS, and an anneal on PET-MAD-S 1.6, 6 runs (99 to 101 atoms): 1,086 to 1,362 s each on 4 vCPUs (AMD EPYC).", "r²SCAN+rVV10 relaxation in VASP, 6 runs (99 to 101 atoms): 701 to 1,538 s each on 16 vCPUs (AMD EPYC, Intel Xeon).", "r²SCAN response to a field in VASP, with no result, 2 runs: 64 to 138 s each on 16 vCPUs (AMD EPYC, Intel Xeon).", "r²SCAN+rVV10 elastic constants in VASP, 6 runs (99 to 101 atoms): 899 to 1,795 s each on 16 vCPUs (AMD EPYC, Intel Xeon).", "HSE06 levels in VASP, 4 runs (99 to 101 atoms): 141 to 233 s each on 16 vCPUs (AMD EPYC, Intel Xeon).", "r²SCAN optical spectrum in VASP, 4 runs (99 to 101 atoms): 656 to 1,060 s each on 16 vCPUs (AMD EPYC, Intel Xeon).", "r²SCAN response to a field in VASP, 2 runs (99 to 101 atoms): 4,231 to 22,756 s each on 16 vCPUs (AMD EPYC, Intel Xeon)."]}